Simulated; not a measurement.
{"formula": "CuPdSbS3", "space_group": "P2_12_12_1", "property": "point defect", "of": {"defect": "Pd on Sb's site"}, "method": {"name": "HSE06 supercell at one k-point, with the atoms held where r²SCAN left them after a search in PBEsol, and corrected for its size", "program": "VASP 6.6.1, with our DFT code for the band gap and the permittivities, and pydefect 0.10.1 for the correction"}, "notes": ["Charges from +1 to −3 were calculated, in a supercell of 96 atoms whose images lie 12.6 Å apart. There, at one mean-value k-point, away from Γ, VASP relaxed 16 defect structures with PBEsol, and then, with r²SCAN, the best at each charge that the defect held. A relaxation stops, often at its first step in the second functional, once it is predicted to gain under 4 meV more in the first or 8 meV in the second, and that gain is counted. One that runs out of steps may have up to 50 meV left. The size correction (after Kumagai and Oba) uses a static permittivity of 20 to 29 by axis.", "Where Pd has a partly filled d or f shell, its levels are less sure, since its structures and spins come from semilocal functionals, and a hybrid too can misplace such a shell. This method has missed carriers that trap themselves on low-spin Co in its oxides, so it may miss one on Pd here, and a level near a band edge may in truth be deeper.", "Each charge's spin was chosen at a k-point that splits degenerate levels, and in PBEsol unless another came close there, so a higher one may be the true one. Only the nearest neighbours are listed, so longer bonds may be left out.", "The remaining notes are on the crystal's structure and ground state.", "r²SCAN puts Cu's and Ag's filled d levels too high, so such a compound's gap is typically 0.6 to 1.1 eV too narrow, and can close."], "values": {"host_band_gap_eV": 1.34, "stable_charges": [0, -1], "transition_levels": [{"charges": "0/-1", "above_valence_band_eV": 0.3, "below_conduction_band_eV": 1.04}]}, "structure": {"cell": {"a": 5.013, "b": 7.557, "c": 12.714}, "sites": [["Cu", "4a", 0.0266, 0.1184, 0.4361], ["Pd", "4a", 0.0059, 0.6303, 0.7508], ["Sb", "4a", 0.0417, 0.1241, 0.1278], ["S", "4a", 0.2203, 0.1284, 0.9134], ["S", "4a", 0.2284, 0.6295, 0.9161], ["S", "4a", 0.2491, 0.379, 0.7054]], "relaxed_in": "r²SCAN", "starting_structure": "a calculated one from the Open Quantum Materials Database"}, "ground_state": {"method": "r²SCAN", "program": "our DFT code", "energy_above_hull_meV_per_atom": 0, "magnetic_order": "none"}, "notes_on_the_results": {"notes": ["VASP then ran HSE06 on four of the defect's structures and on the perfect cell, with the atoms held. Those are the states that were stable in r²SCAN or might become so, with any other spin that lay lowest in PBEsol but that neither of the two could hold, and the hybrid hasn't tested any other charge. The valence-band top is the perfect cell's highest level, moved by r²SCAN's step from its k-point to the true top, and the gap of 1.3 eV is HSE06's by our DFT code. These values leave out spin–orbit coupling, which narrows the ground state's gap by 0.03 eV.", "As the Fermi level rises through the gap, the defect's charge goes from 0 to −1. (0/−1) lies 0.30 eV above the valence-band top and 1.04 eV below the conduction-band bottom. No positive state was found to be stable in the gap (though the crossing (+1/0) lies only 0.06 eV inside the valence band).", "Counting from the valence-band top, the study from r²SCAN's energies, in the same gap, has (0/−1) at 0.60 eV. Not all of that study's levels are settled.", "At a charge of −1, it has 4 S at 2.31 to 2.48 Å, where Sb had 4 S at 2.52 to 2.87 Å, and lies 1.0 Å off the site. At a charge of 0, with one unpaired electron and 53% of the atoms' spin on one Pd and two S, it has 4 S at 2.31 to 2.46 Å, where Sb had 4 S at 2.52 to 2.87 Å, and lies 0.8 Å off the site."], "on_the_method": {"known_error": "This sort of defect wasn't checked systematically, but donors' levels deeper than 0.1 eV were 0.3 eV from measured ones on average, and anion vacancies' 0.5 eV."}}, "run_times": {"this_property": ["Our DFT code, r²SCAN single point (24 atoms, 24 k-points): 25 s on 4 vCPUs (Intel Xeon 6975P-C).", "Our DFT code, HSE06 single point with band energies (24 atoms, 54 k-points, bands at 3 k-points): 5.2 min on 32 vCPUs (Intel Xeon).", "Our DFT code, r²SCAN single point with band energies (24 atoms, 48 k-points, bands at 4 k-points): 47 s on 4 vCPUs (Intel Xeon).", "Our DFT code, r²SCAN DFPT Γ-point phonons, permittivity and Born charges with their ground state (24 atoms, 96 k-points, further k-points of its own for the field's response): 9.1 min on 16 vCPUs (Intel Xeon).", "pydefect, finite-size charge corrections, 20 runs: 2 to 4 s each on 4 vCPUs, summing to 49 s.", "Its runs, timed or not, include those on the perfect crystal, and the semilocal search for the defect's structures."]}}